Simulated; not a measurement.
{"formula": "Mg2Pd6Au", "space_group": "P4_2/mnm", "property": "plasma frequency and Fermi velocity", "method": {"name": "r²SCAN", "program": "The DFT code and BoltzTraP2 26.3.1", "known_error": "In our tests on 28 metals, its plasma frequencies missed the measured ones by 13% in the median and were mostly too high, most of all in the magnets Fe and FeSn, at 1.7 and 2.6 times the measured."}, "notes": ["BoltzTraP2 interpolated the bands from 210 irreducible k-points. The sums over the Fermi surface are at 300 K, without spin–orbit coupling. The plasma frequency is Drude's, unscreened. All electrons are taken to have one mean free path λ, which isn't calculated. Correlations that make electrons heavier are left out."], "structure": {"cell": {"a": 8.31, "c": 4.029}, "sites": [["Mg", "4f", 0.3281, 0.3281, 0], ["Pd", "4g", 0.3363, 0.6637, 0], ["Pd", "8i", 0.0009, 0.6648, 0], ["Au", "2a", 0, 0, 0]], "relaxed_in": "r²SCAN", "starting_structure": "a calculated one from the Alexandria database"}, "values": {"plasma_frequency_eV": 3.57, "rms_fermi_velocity_1e5_m_per_s": 4.08, "resistivity_times_mean_free_path_1e-16_ohm_m2": 20.2, "lowest_plasma_frequency_eV": 2.61, "highest_plasma_frequency_eV": 3.97, "resistivity_times_mean_free_path_along_best_axis_1e-16_ohm_m2": 17.3, "resistivity_times_mean_free_path_along_worst_axis_1e-16_ohm_m2": 30.7}, "ground_state": {"method": "r²SCAN", "program": "dft", "energy_above_hull_meV_per_atom": 0, "magnetic_order": "none"}, "notes_on_the_results": {"notes": ["The plasma frequency is 3.97 eV in the ab plane and 2.61 along c, with a root mean square of 3.57. On their own k-mesh, these sums have 0.45 states per eV and atom at the Fermi level.", "The resistivity times λ is 17.3 × 10⁻¹⁶ Ω m² in the ab plane and 30.7 along c, with a harmonic mean of 20.2."]}, "run_times": {"this_property": ["r²SCAN single point with band energies, 5 runs (18 atoms, 160 k-points): from 9 s (bands at 40 k-points) to 38 s (bands at 320 k-points) on 16 vCPUs, summing to 2.2 min.", "BoltzTraP2, band interpolation and Boltzmann transport, 3 runs (18 atoms, 10 bands): from 10 s (40 irreducible k-points) to 11 s (90 irreducible k-points) on 4 vCPUs (AMD EPYC), summing to 31 s.", "Together these used 38 vCPU-minutes."]}}